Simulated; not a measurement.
{"formula": "CeB6", "space_group": "Pm-3m", "property": "sound speeds, the Debye temperature, and rough estimates of the thermal conductivity", "method": {"name": "Christoffel's equation for sound, starting from the crystal as relaxed in rev-vdW-DF2", "program": "VASP 6.6.1", "run_in": "rev-vdW-DF2", "by_quantity": ["Debye temperature, longitudinal speed of sound, transverse speed of sound: rev-vdW-DF2, from the elastic constants"], "in_general": "The elastic constants, from strained cells in the ground state's own method, give the speeds and the Debye temperature. Cahill's model gives the conductivity of a glass, and Slack's formula a rough one for the crystal, with no scattering calculated and the anharmonicity guessed from Poisson's ratio. In our test on 51 measured crystals, with r²SCAN's elastic constants, Slack's was typically off by a factor of 2.6, either way. The ground state's own program gives the stresses. Our own scripts fit the elastic constants to them, and apply the published formulas."}, "structure": {"cell": {"a": 4.107}, "sites": [["Ce", "1a", 0, 0, 0], ["B", "6f", 0.1982, 0.5, 0.5]], "relaxed_in": "rev-vdW-DF2", "starting_structure": "a measured one from the Crystallography Open Database"}, "values": {"longitudinal_sound_speed_of_a_polycrystal_in_km/s": 8.32, "shear_sound_speed_of_a_polycrystal_in_km/s": 5.02, "Debye_mean_of_the_sound_speeds_in_km/s": 5.36, "highest_sound_speed_in_any_direction_in_km/s": 9.97, "lowest_sound_speed_in_any_direction_in_km/s": 3.99, "acoustic_impedance_of_a_polycrystal_in_MRayl": 40.9, "Debye_temperature_from_the_elastic_constants_in_K": 744, "least_lattice_thermal_conductivity_at_300_K_by_Cahill's_model_in_W/(m_K)": 1.58, "lattice_thermal_conductivity_at_300_K_by_Slack's_formula_in_W/(m_K)": null}, "notes_on_the_results": {"notes": ["Sound, from the elastic constants by VASP's rev-vdW-DF2: in a polycrystal 8.32 km/s lengthwise and 5.02 in shear, from a bulk modulus of 175 GPa, a shear modulus of 124 GPa and a density of 4.91 g/cm³. Its acoustic impedance is 40.9 MRayl.", "The three waves' speeds in km/s are 9.97, 3.99 and 3.99 along a. Over all directions they range from 3.99 to 9.97.", "Debye temperature: 744 K, from a mean speed of 5.36 km/s, which is over the single crystal's directions and weights the slowest waves most.", "Cahill's model gives 1.58 W/(m K) at 300 K for the conductivity that its lattice would have as a glass, which is roughly the least that it could have.", "In rev-vdW-DF2 it is a metal, whose electrons carry and scatter heat, so Slack's estimate is left out."]}, "run_times": {"this_calculation": ["The learned potential PET-OMat, finite-difference Hessian to precondition DFT's relaxation, 3 runs (7 atoms): 11 s each on 4 vCPUs (AMD EPYC), summing to 33 s.", "VASP, rev-vdW-DF2 relaxation in a fixed cell for the elastic constants, 3 runs (7 atoms, 17×17×17 k-mesh, spin-polarised): from 68 s (2 steps) to 23 min (3 steps) on 16 vCPUs (AMD EPYC), summing to 39 min.", "Together these used 10 vCPU-hours."]}}